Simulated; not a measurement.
{"formula": "Ho2MgSe4", "space_group": "Fd-3m", "property": "electronic permittivity and Born charges", "method": {"name": "HSE06 perturbation theory, with the ions held, on the structure from r²SCAN+rVV10", "program": "our DFT code", "known_error": "In our tests of HSE06 on 19 crystals without moments, the electronic permittivity was typically 2% from the measured one, and at worst 35% too low, but no tested crystal had 4f in the core."}, "notes": ["The indices and the reflectance, at normal incidence, hold well below the gap and above the vibrations, and the polarisability is by Clausius and Mossotti's relation.", "Tensors have x along a and y in the plane of a and b, and a Born tensor is that of the atom at its site's listed position, with a row for each direction of the field.", "The structure's stability wasn't tested in HSE06.", "The remaining notes are on the crystal's structure and ground state.", "Ho is calculated as trivalent, with its 4f electrons held in the core, so their moment and levels are left out. Its PAW file is pslibrary's, regenerated with an added f projector that was set by agreement with VASP.", "The gap in r²SCAN+rVV10 is typically 20 to 30% too narrow, by our tests."], "caution": "The crystal's structure or ground state is in some doubt; see the notes after the results.", "values": {"electronic_permittivity": 5.52, "refractive_index": 2.35, "principal_refractive_indices": [2.35, 2.35, 2.35], "birefringence": 0.0, "reflectance_below_the_gap": 0.162, "electronic_polarisability_Å3_per_formula_unit": 27.5, "electronic_permittivity_tensor": [[5.52, 0, 0], [0, 5.52, 0], [0, 0, 5.52]], "born_charges_e": [{"site": "Ho", "mean": 3.53, "tensor": [[3.53, 0.61, 0.61], [0.61, 3.53, 0.61], [0.61, 0.61, 3.53]]}, {"site": "Mg", "mean": 2.39}, {"site": "Se", "mean": -2.36, "tensor": [[-2.36, -0.11, -0.11], [-0.11, -2.36, -0.11], [-0.11, -0.11, -2.36]]}]}, "structure": {"origin_choice": 2, "cell": {"a": 11.526}, "sites": [["Ho", "16c", 0, 0, 0], ["Mg", "8b", 0.375, 0.375, 0.375], ["Se", "32e", 0.2455, 0.2455, 0.2455]], "relaxed_in": "r²SCAN+rVV10", "starting_structure": "a calculated one from the Materials Project"}, "ground_state": {"method": "r²SCAN+rVV10", "program": "our DFT code", "energy_above_hull_meV_per_atom": 6, "magnetic_order_without_4f_moments": "none"}, "notes_on_the_results": {"notes": ["The field's first k-mesh was too coarse, so HSE06's response is from a finer one.", "The remaining notes are on the crystal's structure and ground state.", "Learned potentials relaxed some other structures of this formula and put them higher, and DFT didn't calculate them, so one may still be lower."]}, "run_times": {"this_property": ["Our DFT code, HSE06 single point (14 atoms, 16 k-points): 41 s on 16 vCPUs (AMD EPYC).", "Our DFT code, HSE06 DFPT permittivity and Born charges with their ground state, 2 runs (14 atoms, 2×2×2 k-mesh for the exact exchange in that response): 12 min (4×4×4 k-mesh, 6×6×6 k-mesh for the field's response in a reduced basis) and 21 min (16 k-points, 16-point k-mesh for the field's response in a reduced basis) on 32 vCPUs (AMD EPYC).", "Together these used 18 vCPU-hours."]}}